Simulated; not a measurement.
{"material": "amorphous B₀.₆Tm₀.₄O₁.₅ on 4H-SiC", "family": "amorphous insulators on GaN and silicon carbide", "design": {"channel": "4H-SiC", "host": "B", "guest": "Tm", "share": 0.4, "nitrogen": 0}, "what": "one periodic stack of amorphous B₀.₆Tm₀.₄O₁.₅ and 4H-SiC(0001), with two interfaces", "formula": "Tm17B25C120H24O75Si120", "method": "Quenched from the melt with the learned potential PET-MAD, and partly relaxed in r²SCAN (our DFT code) with the channel's inner planes held. The barriers use this stack's line-up, HSE06 edges for the channel, and dielectric-dependent PBE0 edges for the vibrating glass. The channel is two mirrored halves, whose backs are capped with hydrogen and face each other across a gap.", "check_against_measurements": {"summary": "Barriers for holes were compared with 18 photoemission values from three groups, mostly of simple oxides on GaN. A change of insulator within one group's values was 0.63 eV off, against 1.03 eV for predicting no change, but among the metal oxides alone it was hardly better than predicting no change. Barriers for electrons failed the same check (1.6 eV off, no better than no change), and oxynitrides, the interface's own dipole and the other properties are unchecked.", "properties": {"barrier for holes": {"bar": "missed, with an error in a change of 0.63 eV, where 0.5 was allowed and predicting no change gives 1.03", "least_change_taken_as_resolved": "0.65 eV"}}, "failed": {"barrier for electrons": "an error in a change of 1.63 eV, against a bar of 0.50 and 1.60 for predicting no change"}}, "known_limit": "Against 12 measured cases on GaN and SiC, ten of this method's conduction edges were within about 0.8 eV, as often high as low. MgO's was about 3 eV too low, and that of an oxide of Al and Ti 1.5 eV too high. So a change in the barrier for electrons between insulators was no better than predicting none. Where our DFT code holds a lanthanide's 4f shell in the core, it uses pslibrary's PAW files with an added f projector. That projector was set by agreement with VASP, so a repeat in VASP isn't wholly independent.", "caveats": ["The learned potential treated Tm as Lu. DFT has Tm with its 4f shell in the core, so the edges leave out any 4f levels.", "By our own rule, a cell is partly crystallised if its cations' strongest Bragg peak is over half a perfect crystal's. Glassy ones have 0.15 to 0.4 of it, and some lie between.", "The hybrid's gaps of these glasses can miss those of real films by about 2 eV either way. Silica's is 9.9 eV against a measured 8.9 (Afanas'ev and Stesmans, 2000), and MgO's barriers on GaN are 2.3 eV for holes and 0.1 for electrons, against a measured 1.2 and 2.8 (Supardan and colleagues, 2019)."], "quench_ps": 14.4, "partly_crystallised": false, "strongest_bragg_peak_of_the_cations": 0.162, "barriers_ev": {"electrons": 1.582, "holes": 2.91}, "r2scan_gap_at_one_k_point_ev": 2.243, "largest_force_left_ev_angstrom": 0.051, "structure_from_learned_potential": {"lattice_angstrom": [[9.228, 5.328, 0.0], [-9.228, 5.328, 0.0], [0.0, 0.0, 44.398]], "sites_fractional": [["Si", 0.9939, 0.5009, 0.6161], ["Si", 0.1614, 0.8302, 0.6196], ["Si", 0.9989, 0.9988, 0.6159], ["Si", 0.1598, 0.3322, 0.6161], ["Si", 0.3302, 0.6655, 0.6189], ["Si", 0.3287, 0.166, 0.616], ["Si", 0.5022, 0.5038, 0.6161], ["Si", 0.6671, 0.8332, 0.6164], ["Si", 0.4982, 0.0048, 0.6183], ["Si", 0.6703, 0.3364, 0.6167], ["Si", 0.8302, 0.6691, 0.6147], ["Si", 0.8389, 0.1719, 0.6176], ["C", 0.165, 0.6662, 0.604], ["C", 0.3297, 0.9983, 0.6038], ["C", 0.1638, 0.1673, 0.6022], ["C", 0.3318, 0.4994, 0.6041], ["C", 0.4986, 0.8352, 0.6051], ["C", 0.4998, 0.3337, 0.6039], ["C", 0.6649, 0.6688, 0.6005], ["C", 0.8321, 0.0016, 0.6034], ["C", 0.6679, 0.1674, 0.6039], ["C", 0.831, 0.503, 0.6015], ["C", 0.9993, 0.8331, 0.6026], ["C", 0.9977, 0.3368, 0.6017], ["Si", 0.1665, 0.6667, 0.5611], ["Si", 0.3324, 0.9991, 0.561], ["Si", 0.166, 0.1666, 0.5601], ["Si", 0.333, 0.5002, 0.5609], ["Si", 0.4995, 0.8337, 0.5612], ["Si", 0.5002, 0.3335, 0.5607], ["Si", 0.6664, 0.6672, 0.5593], ["Si", 0.8329, 0.0002, 0.5605], ["Si", 0.667, 0.1666, 0.5609], ["Si", 0.8329, 0.5005, 0.5598], ["Si", 0.0003, 0.8332, 0.5603], ["Si", 0.9994, 0.334, 0.56], ["C", 0.1667, 0.5, 0.5465], ["C", 0.3333, 0.8333, 0.5465], ["C", 0.1667, 1.0, 0.5465], ["C", 0.3333, 0.3333, 0.5465], ["C", 0.5, 0.6667, 0.5465], ["C", 0.5, 0.1667, 0.5465], ["C", 0.6667, 0.5, 0.5465], ["C", 0.8333, 0.8333, 0.5465], ["C", 0.6667, 1.0, 0.5465], ["C", 0.8333, 0.3333, 0.5465], ["C", 0.0, 0.6667, 0.5465], ["C", 0.0, 0.1667, 0.5465], ["Si", 0.1667, 0.5, 0.5038], ["Si", 0.3333, 0.8333, 0.5038], ["Si", 0.1667, 1.0, 0.5038], ["Si", 0.3333, 0.3333, 0.5038], ["Si", 0.5, 0.6667, 0.5038], ["Si", 0.5, 0.1667, 0.5038], ["Si", 0.6667, 0.5, 0.5038], ["Si", 0.8333, 0.8333, 0.5038], ["Si", 0.6667, 1.0, 0.5038], ["Si", 0.8333, 0.3333, 0.5038], ["Si", 0.0, 0.6667, 0.5038], ["Si", 0.0, 0.1667, 0.5038], ["C", 0.1667, 0.6667, 0.4896], ["C", 0.3333, 0.0, 0.4896], ["C", 0.1667, 0.1667, 0.4896], ["C", 0.3333, 0.5, 0.4896], ["C", 0.5, 0.8333, 0.4896], ["C", 0.5, 0.3333, 0.4896], ["C", 0.6667, 0.6667, 0.4896], ["C", 0.8333, 0.0, 0.4896], ["C", 0.6667, 0.1667, 0.4896], ["C", 0.8333, 0.5, 0.4896], ["C", 0.0, 0.8333, 0.4896], ["C", 0.0, 0.3333, 0.4896], ["Si", 0.1667, 0.6667, 0.4471], ["Si", 0.3333, 0.0, 0.4471], ["Si", 0.1667, 0.1667, 0.4471], ["Si", 0.3333, 0.5, 0.4471], ["Si", 0.5, 0.8333, 0.4471], ["Si", 0.5, 0.3333, 0.4471], ["Si", 0.6667, 0.6667, 0.4471], ["Si", 0.8333, 0.0, 0.4471], ["Si", 0.6667, 0.1667, 0.4471], ["Si", 0.8333, 0.5, 0.4471], ["Si", 0.0, 0.8333, 0.4471], ["Si", 0.0, 0.3333, 0.4471], ["C", 1.0, 0.5, 0.4331], ["C", 0.1667, 0.8333, 0.4331], ["C", 0.0, 0.0, 0.4331], ["C", 0.1667, 0.3333, 0.4331], ["C", 0.3333, 0.6667, 0.4331], ["C", 0.3333, 0.1667, 0.4331], ["C", 0.5, 0.5, 0.4331], ["C", 0.6667, 0.8333, 0.4331], ["C", 0.5, 1.0, 0.4331], ["C", 0.6667, 0.3333, 0.4331], ["C", 0.8333, 0.6667, 0.4331], ["C", 0.8333, 0.1667, 0.4331], ["Si", 1.0, 0.5, 0.3904], ["Si", 0.1667, 0.8333, 0.3904], ["Si", 0.0, 0.0, 0.3904], ["Si", 0.1667, 0.3333, 0.3904], ["Si", 0.3333, 0.6667, 0.3904], ["Si", 0.3333, 0.1667, 0.3904], ["Si", 0.5, 0.5, 0.3904], ["Si", 0.6667, 0.8333, 0.3904], ["Si", 0.5, 1.0, 0.3904], ["Si", 0.6667, 0.3333, 0.3904], ["Si", 0.8333, 0.6667, 0.3904], ["Si", 0.8333, 0.1667, 0.3904], ["C", 0.1667, 0.6667, 0.3762], ["C", 0.3333, 0.0, 0.3762], ["C", 0.1667, 0.1667, 0.3762], ["C", 0.3333, 0.5, 0.3762], ["C", 0.5, 0.8333, 0.3762], ["C", 0.5, 0.3333, 0.3762], ["C", 0.6667, 0.6667, 0.3762], ["C", 0.8333, 0.0, 0.3762], ["C", 0.6667, 0.1667, 0.3762], ["C", 0.8333, 0.5, 0.3762], ["C", 0.0, 0.8333, 0.3762], ["C", 0.0, 0.3333, 0.3762], ["H", 0.1667, 0.6667, 0.3521], ["H", 0.3333, 0.0, 0.3521], ["H", 0.1667, 0.1667, 0.3521], ["H", 0.3333, 0.5, 0.3521], ["H", 0.5, 0.8333, 0.3521], ["H", 0.5, 0.3333, 0.3521], ["H", 0.6667, 0.6667, 0.3521], ["H", 0.8333, 0.0, 0.3521], ["H", 0.6667, 0.1667, 0.3521], ["H", 0.8333, 0.5, 0.3521], ["H", 0.0, 0.8333, 0.3521], ["H", 0.0, 0.3333, 0.3521], ["Si", 0.0034, 0.5052, 0.9989], ["Si", 0.1676, 0.8393, 0.9994], ["Si", 0.0002, 0.0053, 0.9993], ["Si", 0.1711, 0.3356, 0.9993], ["Si", 0.3384, 0.6683, 0.9995], ["Si", 0.334, 0.168, 0.0], ["Si", 0.5029, 0.5048, 0.0011], ["Si", 0.671, 0.8386, 0.9987], ["Si", 0.4973, 0.9979, 0.9982], ["Si", 0.6658, 0.3348, 0.9998], ["Si", 0.835, 0.6703, 0.9997], ["Si", 0.8364, 0.173, 0.9999], ["C", 0.1707, 0.672, 0.0129], ["C", 0.3348, 0.0021, 0.0138], ["C", 0.1686, 0.1687, 0.0141], ["C", 0.3353, 0.5025, 0.0143], ["C", 0.5024, 0.8357, 0.0134], ["C", 0.5003, 0.3356, 0.0141], ["C", 0.6699, 0.6713, 0.0141], ["C", 0.8347, 0.0049, 0.0136], ["C", 0.665, 0.1666, 0.0132], ["C", 0.8343, 0.5023, 0.0131], ["C", 0.0007, 0.8368, 0.0136], ["C", 0.0039, 0.3381, 0.0138], ["Si", 0.1675, 0.6677, 0.0561], ["Si", 0.3337, 0.0002, 0.0565], ["Si", 0.1668, 0.167, 0.0565], ["Si", 0.3333, 0.5004, 0.0567], ["Si", 0.5005, 0.834, 0.0562], ["Si", 0.4999, 0.3335, 0.0567], ["Si", 0.6675, 0.6678, 0.0566], ["Si", 0.8335, 0.0008, 0.0563], ["Si", 0.666, 0.1661, 0.0562], ["Si", 0.8335, 0.5003, 0.0562], ["Si", 0.0001, 0.8339, 0.0564], ["Si", 0.0008, 0.3342, 0.0563], ["C", 0.1667, 0.5, 0.0708], ["C", 0.3333, 0.8333, 0.0708], ["C", 0.1667, 1.0, 0.0708], ["C", 0.3333, 0.3333, 0.0708], ["C", 0.5, 0.6667, 0.0708], ["C", 0.5, 0.1667, 0.0708], ["C", 0.6667, 0.5, 0.0708], ["C", 0.8333, 0.8333, 0.0708], ["C", 0.6667, 1.0, 0.0708], ["C", 0.8333, 0.3333, 0.0708], ["C", 0.0, 0.6667, 0.0708], ["C", 0.0, 0.1667, 0.0708], ["Si", 0.1667, 0.5, 0.1134], ["Si", 0.3333, 0.8333, 0.1134], ["Si", 0.1667, 1.0, 0.1134], ["Si", 0.3333, 0.3333, 0.1134], ["Si", 0.5, 0.6667, 0.1134], ["Si", 0.5, 0.1667, 0.1134], ["Si", 0.6667, 0.5, 0.1134], ["Si", 0.8333, 0.8333, 0.1134], ["Si", 0.6667, 1.0, 0.1134], ["Si", 0.8333, 0.3333, 0.1134], ["Si", 0.0, 0.6667, 0.1134], ["Si", 0.0, 0.1667, 0.1134], ["C", 0.1667, 0.6667, 0.1276], ["C", 0.3333, 0.0, 0.1276], ["C", 0.1667, 0.1667, 0.1276], ["C", 0.3333, 0.5, 0.1276], ["C", 0.5, 0.8333, 0.1276], ["C", 0.5, 0.3333, 0.1276], ["C", 0.6667, 0.6667, 0.1276], ["C", 0.8333, 0.0, 0.1276], ["C", 0.6667, 0.1667, 0.1276], ["C", 0.8333, 0.5, 0.1276], ["C", 0.0, 0.8333, 0.1276], ["C", 0.0, 0.3333, 0.1276], ["Si", 0.1667, 0.6667, 0.1701], ["Si", 0.3333, 0.0, 0.1701], ["Si", 0.1667, 0.1667, 0.1701], ["Si", 0.3333, 0.5, 0.1701], ["Si", 0.5, 0.8333, 0.1701], ["Si", 0.5, 0.3333, 0.1701], ["Si", 0.6667, 0.6667, 0.1701], ["Si", 0.8333, 0.0, 0.1701], ["Si", 0.6667, 0.1667, 0.1701], ["Si", 0.8333, 0.5, 0.1701], ["Si", 0.0, 0.8333, 0.1701], ["Si", 0.0, 0.3333, 0.1701], ["C", 1.0, 0.5, 0.1842], ["C", 0.1667, 0.8333, 0.1842], ["C", 0.0, 0.0, 0.1842], ["C", 0.1667, 0.3333, 0.1842], ["C", 0.3333, 0.6667, 0.1842], ["C", 0.3333, 0.1667, 0.1842], ["C", 0.5, 0.5, 0.1842], ["C", 0.6667, 0.8333, 0.1842], ["C", 0.5, 1.0, 0.1842], ["C", 0.6667, 0.3333, 0.1842], ["C", 0.8333, 0.6667, 0.1842], ["C", 0.8333, 0.1667, 0.1842], ["Si", 1.0, 0.5, 0.2268], ["Si", 0.1667, 0.8333, 0.2268], ["Si", 0.0, 0.0, 0.2268], ["Si", 0.1667, 0.3333, 0.2268], ["Si", 0.3333, 0.6667, 0.2268], ["Si", 0.3333, 0.1667, 0.2268], ["Si", 0.5, 0.5, 0.2268], ["Si", 0.6667, 0.8333, 0.2268], ["Si", 0.5, 1.0, 0.2268], ["Si", 0.6667, 0.3333, 0.2268], ["Si", 0.8333, 0.6667, 0.2268], ["Si", 0.8333, 0.1667, 0.2268], ["C", 0.1667, 0.6667, 0.241], ["C", 0.3333, 0.0, 0.241], ["C", 0.1667, 0.1667, 0.241], ["C", 0.3333, 0.5, 0.241], ["C", 0.5, 0.8333, 0.241], ["C", 0.5, 0.3333, 0.241], ["C", 0.6667, 0.6667, 0.241], ["C", 0.8333, 0.0, 0.241], ["C", 0.6667, 0.1667, 0.241], ["C", 0.8333, 0.5, 0.241], ["C", 0.0, 0.8333, 0.241], ["C", 0.0, 0.3333, 0.241], ["H", 0.1667, 0.6667, 0.2651], ["H", 0.3333, 0.0, 0.2651], ["H", 0.1667, 0.1667, 0.2651], ["H", 0.3333, 0.5, 0.2651], ["H", 0.5, 0.8333, 0.2651], ["H", 0.5, 0.3333, 0.2651], ["H", 0.6667, 0.6667, 0.2651], ["H", 0.8333, 0.0, 0.2651], ["H", 0.6667, 0.1667, 0.2651], ["H", 0.8333, 0.5, 0.2651], ["H", 0.0, 0.8333, 0.2651], ["H", 0.0, 0.3333, 0.2651], ["O", 0.1375, 0.7281, 0.8193], ["O", 0.2162, 0.6139, 0.703], ["O", 0.8659, 0.2926, 0.75], ["Tm", 0.6606, 0.3109, 0.7968], ["B", 0.1957, 0.5214, 0.8862], ["Tm", 0.4823, 0.3422, 0.9347], ["O", 0.3267, 0.3457, 0.7036], ["O", 0.0178, 0.2918, 0.6988], ["B", 0.6007, 0.8063, 0.7603], ["O", 0.962, 0.4941, 0.6528], ["O", 0.2327, 0.5985, 0.8597], ["O", 0.4245, 0.4746, 0.9027], ["B", 0.5595, 0.0729, 0.8516], ["B", 0.2829, 0.5725, 0.8311], ["O", 0.8441, 0.3692, 0.8642], ["O", 0.353, 0.6703, 0.9619], ["O", 0.5018, 0.0201, 0.6551], ["Tm", 0.7248, 0.6302, 0.7526], ["O", 0.5603, 0.7738, 0.8599], ["O", 0.334, 0.1638, 0.9626], ["O", 0.1831, 0.8551, 0.73], ["O", 0.2625, 0.2227, 0.9065], ["O", 0.2042, 0.4569, 0.745], ["O", 0.158, 0.5723, 0.9099], ["B", 0.0063, 0.2707, 0.6695], ["O", 0.0313, 0.5376, 0.7368], ["O", 0.1768, 0.3816, 0.8891], ["B", 0.3489, 0.6757, 0.6859], ["B", 0.5393, 0.6507, 0.8464], ["B", 0.4936, 0.0602, 0.6841], ["O", 0.6962, 0.3476, 0.6532], ["O", 0.9949, 0.989, 0.6519], ["O", 0.5301, 0.6654, 0.7687], ["Tm", 0.0295, 0.3596, 0.9369], ["O", 0.1771, 0.336, 0.9627], ["O", 0.8394, 0.1912, 0.963], ["B", 0.8239, 0.4365, 0.6685], ["B", 0.0129, 0.0168, 0.6818], ["B", 0.2886, 0.3572, 0.8992], ["O", 0.3407, 0.6968, 0.8094], ["O", 0.6516, 0.3264, 0.9628], ["O", 0.8008, 0.6684, 0.652], ["B", 0.7497, 0.6271, 0.8216], ["Tm", 0.2791, 0.7768, 0.934], ["B", 0.0274, 0.7702, 0.8921], ["O", 0.7431, 0.855, 0.7501], ["O", 0.8023, 0.7272, 0.7998], ["O", 0.5784, 0.0605, 0.7064], ["O", 0.0735, 0.9829, 0.7537], ["O", 0.9623, 0.7932, 0.9178], ["O", 0.2973, 0.2747, 0.7641], ["O", 0.6759, 0.8027, 0.6536], ["O", 0.4761, 0.1923, 0.7644], ["Tm", 0.113, 0.2112, 0.7306], ["Tm", 0.1508, 0.0203, 0.934], ["O", 0.3309, 0.9075, 0.793], ["O", 0.7763, 0.5128, 0.8249], ["B", 0.9031, 0.2529, 0.7773], ["O", 0.4108, 0.5491, 0.8341], ["O", 0.7122, 0.6152, 0.9156], ["O", 0.5399, 0.5416, 0.6525], ["O", 0.3189, 0.167, 0.6523], ["Tm", 0.9982, 0.502, 0.8313], ["Tm", 0.5334, 0.676, 0.9333], ["O", 0.8698, 0.1886, 0.6542], ["B", 0.4544, 0.4428, 0.7086], ["Tm", 0.7268, 0.486, 0.8776], ["Tm", 0.4025, 0.9789, 0.7468], ["B", 0.2835, 0.1053, 0.6797], ["O", 0.8656, 0.3032, 0.8026], ["O", 0.1734, 0.8549, 0.9619], ["O", 0.0996, 0.0049, 0.824], ["O", 0.9533, 0.657, 0.8737], ["Tm", 0.9525, 0.9682, 0.7915], ["Tm", 0.2393, 0.9487, 0.8391], ["Tm", 0.3399, 0.4816, 0.7833], ["O", 0.0119, 0.5138, 0.9623], ["O", 0.3814, 0.0808, 0.6948], ["O", 0.6871, 0.1111, 0.8662], ["B", 0.0639, 0.8675, 0.7381], ["O", 0.8339, 0.4854, 0.6959], ["O", 0.9134, 0.0091, 0.7008], ["O", 0.5838, 0.5375, 0.7145], ["O", 0.1326, 0.3209, 0.6522], ["O", 0.5247, 0.152, 0.8335], ["O", 0.8029, 0.4729, 0.7606], ["O", 0.4869, 0.9884, 0.9605], ["O", 0.0021, 0.0112, 0.9629], ["B", 0.6712, 0.6686, 0.6557], ["O", 0.6718, 0.8348, 0.9621], ["O", 0.848, 0.2314, 0.9055], ["O", 0.6053, 0.2927, 0.9036], ["O", 0.3216, 0.6581, 0.6552], ["O", 0.5057, 0.5102, 0.9642], ["B", 0.1526, 0.5262, 0.7286], ["O", 0.9332, 0.7556, 0.7274], ["Tm", 0.0426, 0.6816, 0.695], ["B", 0.2702, 0.7733, 0.8053], ["B", 0.4288, 0.2894, 0.7697], ["O", 0.837, 0.6737, 0.9627], ["O", 0.5319, 0.4194, 0.7834], ["B", 0.4881, 0.836, 0.8742], ["Tm", 0.6825, 0.9335, 0.7084], ["O", 0.1671, 0.453, 0.8161], ["O", 0.1532, 0.0681, 0.6938], ["O", 0.4776, 0.7512, 0.6982], ["O", 0.1449, 0.8171, 0.6555], ["O", 0.4525, 0.9268, 0.8574], ["O", 0.5508, 0.8985, 0.7538], ["B", 0.7963, 0.2402, 0.8784], ["B", 0.834, 0.6923, 0.933], ["O", 0.4618, 0.8133, 0.9039], ["Tm", 0.6612, 0.1658, 0.9363], ["B", 0.8942, 0.4348, 0.748], ["O", 0.1715, 0.8779, 0.8893], ["O", 0.6557, 0.6237, 0.8448], ["O", 0.9648, 0.1681, 0.7752]]}, "structure_after_r2scan": {"lattice_angstrom": [[9.228, 5.328, 0.0], [-9.228, 5.328, 0.0], [0.0, 0.0, 44.398]], "sites_fractional": [["Si", 0.9932, 0.4985, 0.6164], ["Si", 0.161, 0.8278, 0.6201], ["Si", 0.9988, 0.9971, 0.6162], ["Si", 0.1597, 0.3305, 0.6164], ["Si", 0.3295, 0.6631, 0.6191], ["Si", 0.3286, 0.1637, 0.6167], ["Si", 0.5005, 0.5008, 0.6164], ["Si", 0.6666, 0.8318, 0.6167], ["Si", 0.498, 0.0018, 0.6183], ["Si", 0.6688, 0.3335, 0.6169], ["Si", 0.8302, 0.6667, 0.6152], ["Si", 0.8383, 0.1694, 0.6177], ["C", 0.1645, 0.6642, 0.6043], ["C", 0.3296, 0.9967, 0.6042], ["C", 0.164, 0.1657, 0.6026], ["C", 0.3312, 0.4977, 0.6043], ["C", 0.4979, 0.8327, 0.6052], ["C", 0.4988, 0.3316, 0.6042], ["C", 0.6645, 0.6669, 0.6009], ["C", 0.8319, 0.9996, 0.6036], ["C", 0.6672, 0.1652, 0.604], ["C", 0.8303, 0.5009, 0.6019], ["C", 0.9988, 0.8313, 0.603], ["C", 0.9974, 0.335, 0.6019], ["Si", 0.1663, 0.6662, 0.5612], ["Si", 0.3321, 0.9987, 0.5612], ["Si", 0.1661, 0.1663, 0.5604], ["Si", 0.3327, 0.4996, 0.5609], ["Si", 0.4994, 0.8331, 0.5613], ["Si", 0.4999, 0.333, 0.5608], ["Si", 0.6664, 0.6669, 0.5595], ["Si", 0.8327, 0.9999, 0.5606], ["Si", 0.667, 0.1663, 0.561], ["Si", 0.8329, 0.5003, 0.5599], ["Si", 0.0002, 0.8327, 0.5605], ["Si", 0.9994, 0.3338, 0.5601], ["C", 0.1667, 0.5, 0.5465], ["C", 0.3333, 0.8333, 0.5465], ["C", 0.1667, 1.0, 0.5465], ["C", 0.3333, 0.3333, 0.5465], ["C", 0.5, 0.6667, 0.5465], ["C", 0.5, 0.1667, 0.5465], ["C", 0.6667, 0.5, 0.5465], ["C", 0.8333, 0.8333, 0.5465], ["C", 0.6667, 1.0, 0.5465], ["C", 0.8333, 0.3333, 0.5465], ["C", 0.0, 0.6667, 0.5465], ["C", 0.0, 0.1667, 0.5465], ["Si", 0.1667, 0.5, 0.5038], ["Si", 0.3333, 0.8333, 0.5038], ["Si", 0.1667, 1.0, 0.5038], ["Si", 0.3333, 0.3333, 0.5038], ["Si", 0.5, 0.6667, 0.5038], ["Si", 0.5, 0.1667, 0.5038], ["Si", 0.6667, 0.5, 0.5038], ["Si", 0.8333, 0.8333, 0.5038], ["Si", 0.6667, 1.0, 0.5038], ["Si", 0.8333, 0.3333, 0.5038], ["Si", 0.0, 0.6667, 0.5038], ["Si", 0.0, 0.1667, 0.5038], ["C", 0.1667, 0.6667, 0.4896], ["C", 0.3333, 0.0, 0.4896], ["C", 0.1667, 0.1667, 0.4896], ["C", 0.3333, 0.5, 0.4896], ["C", 0.5, 0.8333, 0.4896], ["C", 0.5, 0.3333, 0.4896], ["C", 0.6667, 0.6667, 0.4896], ["C", 0.8333, 0.0, 0.4896], ["C", 0.6667, 0.1667, 0.4896], ["C", 0.8333, 0.5, 0.4896], ["C", 0.0, 0.8333, 0.4896], ["C", 0.0, 0.3333, 0.4896], ["Si", 0.1667, 0.6667, 0.4471], ["Si", 0.3333, 0.0, 0.4471], ["Si", 0.1667, 0.1667, 0.4471], ["Si", 0.3333, 0.5, 0.4471], ["Si", 0.5, 0.8333, 0.4471], ["Si", 0.5, 0.3333, 0.4471], ["Si", 0.6667, 0.6667, 0.4471], ["Si", 0.8333, 0.0, 0.4471], ["Si", 0.6667, 0.1667, 0.4471], ["Si", 0.8333, 0.5, 0.4471], ["Si", 0.0, 0.8333, 0.4471], ["Si", 0.0, 0.3333, 0.4471], ["C", 1.0, 0.5, 0.4331], ["C", 0.1667, 0.8333, 0.4331], ["C", 0.0, 0.0, 0.4331], ["C", 0.1667, 0.3333, 0.4331], ["C", 0.3333, 0.6667, 0.4331], ["C", 0.3333, 0.1667, 0.4331], ["C", 0.5, 0.5, 0.4331], ["C", 0.6667, 0.8333, 0.4331], ["C", 0.5, 1.0, 0.4331], ["C", 0.6667, 0.3333, 0.4331], ["C", 0.8333, 0.6667, 0.4331], ["C", 0.8333, 0.1667, 0.4331], ["Si", 1.0, 0.5, 0.3904], ["Si", 0.1667, 0.8333, 0.3904], ["Si", 0.0, 0.0, 0.3904], ["Si", 0.1667, 0.3333, 0.3904], ["Si", 0.3333, 0.6667, 0.3904], ["Si", 0.3333, 0.1667, 0.3904], ["Si", 0.5, 0.5, 0.3904], ["Si", 0.6667, 0.8333, 0.3904], ["Si", 0.5, 1.0, 0.3904], ["Si", 0.6667, 0.3333, 0.3904], ["Si", 0.8333, 0.6667, 0.3904], ["Si", 0.8333, 0.1667, 0.3904], ["C", 0.1667, 0.6667, 0.3762], ["C", 0.3333, 0.0, 0.3762], ["C", 0.1667, 0.1667, 0.3762], ["C", 0.3333, 0.5, 0.3762], ["C", 0.5, 0.8333, 0.3762], ["C", 0.5, 0.3333, 0.3762], ["C", 0.6667, 0.6667, 0.3762], ["C", 0.8333, 0.0, 0.3762], ["C", 0.6667, 0.1667, 0.3762], ["C", 0.8333, 0.5, 0.3762], ["C", 0.0, 0.8333, 0.3762], ["C", 0.0, 0.3333, 0.3762], ["H", 0.1667, 0.6667, 0.3521], ["H", 0.3333, 0.0, 0.3521], ["H", 0.1667, 0.1667, 0.3521], ["H", 0.3333, 0.5, 0.3521], ["H", 0.5, 0.8333, 0.3521], ["H", 0.5, 0.3333, 0.3521], ["H", 0.6667, 0.6667, 0.3521], ["H", 0.8333, 0.0, 0.3521], ["H", 0.6667, 0.1667, 0.3521], ["H", 0.8333, 0.5, 0.3521], ["H", 0.0, 0.8333, 0.3521], ["H", 0.0, 0.3333, 0.3521], ["Si", 0.0063, 0.5036, 0.999], ["Si", 0.1683, 0.8377, 0.0003], ["Si", 0.0001, 0.0024, 0.9993], ["Si", 0.1713, 0.3327, 0.9998], ["Si", 0.3394, 0.666, 0.0006], ["Si", 0.3331, 0.1647, 0.0005], ["Si", 0.5022, 0.502, 0.0014], ["Si", 0.6698, 0.8352, 0.9989], ["Si", 0.4976, 0.9959, 0.9994], ["Si", 0.6657, 0.3317, 0.0001], ["Si", 0.8345, 0.6673, 0.0001], ["Si", 0.8347, 0.17, 0.0008], ["C", 0.1714, 0.6703, 0.0132], ["C", 0.3346, 0.0003, 0.0145], ["C", 0.1678, 0.1659, 0.0144], ["C", 0.335, 0.4998, 0.0148], ["C", 0.5028, 0.8333, 0.0141], ["C", 0.5003, 0.3333, 0.0142], ["C", 0.6698, 0.6686, 0.0142], ["C", 0.8344, 0.0022, 0.0135], ["C", 0.6653, 0.1651, 0.0141], ["C", 0.8358, 0.5, 0.0128], ["C", 0.0001, 0.8343, 0.0137], ["C", 0.0038, 0.336, 0.0138], ["Si", 0.1676, 0.6674, 0.0563], ["Si", 0.3335, 0.9999, 0.0567], ["Si", 0.1666, 0.1664, 0.0566], ["Si", 0.3333, 0.4998, 0.0569], ["Si", 0.5007, 0.8335, 0.0565], ["Si", 0.4997, 0.333, 0.0567], ["Si", 0.6673, 0.6674, 0.0566], ["Si", 0.8333, 0.0002, 0.0563], ["Si", 0.6659, 0.1659, 0.0565], ["Si", 0.8338, 0.4997, 0.0561], ["Si", 1.0, 0.8337, 0.0564], ["Si", 0.0008, 0.3339, 0.0564], ["C", 0.1667, 0.5, 0.0708], ["C", 0.3333, 0.8333, 0.0708], ["C", 0.1667, 1.0, 0.0708], ["C", 0.3333, 0.3333, 0.0708], ["C", 0.5, 0.6667, 0.0708], ["C", 0.5, 0.1667, 0.0708], ["C", 0.6667, 0.5, 0.0708], ["C", 0.8333, 0.8333, 0.0708], ["C", 0.6667, 1.0, 0.0708], ["C", 0.8333, 0.3333, 0.0708], ["C", 0.0, 0.6667, 0.0708], ["C", 0.0, 0.1667, 0.0708], ["Si", 0.1667, 0.5, 0.1134], ["Si", 0.3333, 0.8333, 0.1134], ["Si", 0.1667, 1.0, 0.1134], ["Si", 0.3333, 0.3333, 0.1134], ["Si", 0.5, 0.6667, 0.1134], ["Si", 0.5, 0.1667, 0.1134], ["Si", 0.6667, 0.5, 0.1134], ["Si", 0.8333, 0.8333, 0.1134], ["Si", 0.6667, 1.0, 0.1134], ["Si", 0.8333, 0.3333, 0.1134], ["Si", 0.0, 0.6667, 0.1134], ["Si", 0.0, 0.1667, 0.1134], ["C", 0.1667, 0.6667, 0.1276], ["C", 0.3333, 0.0, 0.1276], ["C", 0.1667, 0.1667, 0.1276], ["C", 0.3333, 0.5, 0.1276], ["C", 0.5, 0.8333, 0.1276], ["C", 0.5, 0.3333, 0.1276], ["C", 0.6667, 0.6667, 0.1276], ["C", 0.8333, 0.0, 0.1276], ["C", 0.6667, 0.1667, 0.1276], ["C", 0.8333, 0.5, 0.1276], ["C", 0.0, 0.8333, 0.1276], ["C", 0.0, 0.3333, 0.1276], ["Si", 0.1667, 0.6667, 0.1701], ["Si", 0.3333, 0.0, 0.1701], ["Si", 0.1667, 0.1667, 0.1701], ["Si", 0.3333, 0.5, 0.1701], ["Si", 0.5, 0.8333, 0.1701], ["Si", 0.5, 0.3333, 0.1701], ["Si", 0.6667, 0.6667, 0.1701], ["Si", 0.8333, 0.0, 0.1701], ["Si", 0.6667, 0.1667, 0.1701], ["Si", 0.8333, 0.5, 0.1701], ["Si", 0.0, 0.8333, 0.1701], ["Si", 0.0, 0.3333, 0.1701], ["C", 1.0, 0.5, 0.1842], ["C", 0.1667, 0.8333, 0.1842], ["C", 0.0, 0.0, 0.1842], ["C", 0.1667, 0.3333, 0.1842], ["C", 0.3333, 0.6667, 0.1842], ["C", 0.3333, 0.1667, 0.1842], ["C", 0.5, 0.5, 0.1842], ["C", 0.6667, 0.8333, 0.1842], ["C", 0.5, 1.0, 0.1842], ["C", 0.6667, 0.3333, 0.1842], ["C", 0.8333, 0.6667, 0.1842], ["C", 0.8333, 0.1667, 0.1842], ["Si", 1.0, 0.5, 0.2268], ["Si", 0.1667, 0.8333, 0.2268], ["Si", 0.0, 0.0, 0.2268], ["Si", 0.1667, 0.3333, 0.2268], ["Si", 0.3333, 0.6667, 0.2268], ["Si", 0.3333, 0.1667, 0.2268], ["Si", 0.5, 0.5, 0.2268], ["Si", 0.6667, 0.8333, 0.2268], ["Si", 0.5, 1.0, 0.2268], ["Si", 0.6667, 0.3333, 0.2268], ["Si", 0.8333, 0.6667, 0.2268], ["Si", 0.8333, 0.1667, 0.2268], ["C", 0.1667, 0.6667, 0.241], ["C", 0.3333, 0.0, 0.241], ["C", 0.1667, 0.1667, 0.241], ["C", 0.3333, 0.5, 0.241], ["C", 0.5, 0.8333, 0.241], ["C", 0.5, 0.3333, 0.241], ["C", 0.6667, 0.6667, 0.241], ["C", 0.8333, 0.0, 0.241], ["C", 0.6667, 0.1667, 0.241], ["C", 0.8333, 0.5, 0.241], ["C", 0.0, 0.8333, 0.241], ["C", 0.0, 0.3333, 0.241], ["H", 0.1667, 0.6667, 0.2651], ["H", 0.3333, 0.0, 0.2651], ["H", 0.1667, 0.1667, 0.2651], ["H", 0.3333, 0.5, 0.2651], ["H", 0.5, 0.8333, 0.2651], ["H", 0.5, 0.3333, 0.2651], ["H", 0.6667, 0.6667, 0.2651], ["H", 0.8333, 0.0, 0.2651], ["H", 0.6667, 0.1667, 0.2651], ["H", 0.8333, 0.5, 0.2651], ["H", 0.0, 0.8333, 0.2651], ["H", 0.0, 0.3333, 0.2651], ["O", 0.1351, 0.7123, 0.8193], ["O", 0.2137, 0.5942, 0.7033], ["O", 0.869, 0.2757, 0.7508], ["Tm", 0.6546, 0.2883, 0.798], ["B", 0.176, 0.4901, 0.8849], ["Tm", 0.4818, 0.3356, 0.9355], ["O", 0.3239, 0.3289, 0.7043], ["O", 0.0169, 0.2758, 0.6993], ["B", 0.5956, 0.7818, 0.7594], ["O", 0.9598, 0.4904, 0.6534], ["O", 0.2193, 0.573, 0.8594], ["O", 0.4183, 0.4618, 0.9033], ["B", 0.5487, 0.0466, 0.8521], ["B", 0.2745, 0.5514, 0.8308], ["O", 0.8369, 0.3478, 0.8641], ["O", 0.3504, 0.6623, 0.963], ["O", 0.5037, 0.0113, 0.6551], ["Tm", 0.7216, 0.6071, 0.7528], ["O", 0.5412, 0.7426, 0.8643], ["O", 0.3302, 0.1576, 0.9632], ["O", 0.1813, 0.8363, 0.7301], ["O", 0.2644, 0.2082, 0.9066], ["O", 0.1992, 0.4363, 0.7455], ["O", 0.1199, 0.5313, 0.9073], ["B", 0.0059, 0.2635, 0.6697], ["O", 0.0294, 0.5199, 0.7371], ["O", 0.1693, 0.3569, 0.8891], ["B", 0.3463, 0.6557, 0.6861], ["B", 0.5265, 0.6268, 0.8483], ["B", 0.4915, 0.0449, 0.6842], ["O", 0.6928, 0.3422, 0.6535], ["O", 0.9951, 0.9883, 0.6523], ["O", 0.5267, 0.6426, 0.7689], ["Tm", 0.0198, 0.3343, 0.9369], ["O", 0.1764, 0.3314, 0.9633], ["O", 0.8347, 0.1868, 0.9639], ["B", 0.8197, 0.4277, 0.669], ["B", 0.0133, 0.0061, 0.6822], ["B", 0.2861, 0.3404, 0.8988], ["O", 0.3377, 0.6788, 0.8103], ["O", 0.6507, 0.3197, 0.9631], ["O", 0.7988, 0.6639, 0.6526], ["B", 0.7359, 0.6043, 0.8224], ["Tm", 0.2244, 0.7158, 0.9365], ["B", 0.0203, 0.7551, 0.8906], ["O", 0.7378, 0.8304, 0.7493], ["O", 0.7923, 0.705, 0.8007], ["O", 0.5708, 0.0349, 0.7066], ["O", 0.0721, 0.9626, 0.7545], ["O", 0.9605, 0.7714, 0.9181], ["O", 0.2926, 0.2513, 0.7648], ["O", 0.6757, 0.8004, 0.6543], ["O", 0.4731, 0.1708, 0.7654], ["Tm", 0.1094, 0.1918, 0.7312], ["Tm", 0.1513, 0.0071, 0.9341], ["O", 0.3301, 0.8889, 0.7927], ["O", 0.761, 0.489, 0.8257], ["B", 0.8988, 0.2317, 0.7782], ["O", 0.401, 0.5262, 0.8348], ["O", 0.7074, 0.594, 0.9165], ["O", 0.5377, 0.5387, 0.6529], ["O", 0.321, 0.1626, 0.6532], ["Tm", 0.9916, 0.4862, 0.8311], ["Tm", 0.5252, 0.669, 0.9337], ["O", 0.8695, 0.1848, 0.6546], ["B", 0.4531, 0.4244, 0.7079], ["Tm", 0.72, 0.4667, 0.8776], ["Tm", 0.4009, 0.9594, 0.7463], ["B", 0.2839, 0.0942, 0.6798], ["O", 0.8578, 0.2785, 0.8035], ["O", 0.1722, 0.8483, 0.9629], ["O", 0.0935, 0.9887, 0.8247], ["O", 0.9453, 0.6391, 0.8728], ["Tm", 0.9456, 0.9448, 0.7919], ["Tm", 0.2408, 0.9377, 0.8383], ["Tm", 0.336, 0.4605, 0.7836], ["O", 0.0293, 0.5155, 0.9619], ["O", 0.3818, 0.0691, 0.6951], ["O", 0.679, 0.0876, 0.8656], ["B", 0.0621, 0.848, 0.7386], ["O", 0.8304, 0.4698, 0.697], ["O", 0.9143, 0.9927, 0.7022], ["O", 0.5829, 0.5146, 0.7146], ["O", 0.1333, 0.3207, 0.6526], ["O", 0.5099, 0.1253, 0.8345], ["O", 0.8034, 0.4528, 0.7626], ["O", 0.4902, 0.9881, 0.9625], ["O", 0.0037, 0.0061, 0.9627], ["B", 0.6694, 0.6643, 0.6557], ["O", 0.6671, 0.8278, 0.9623], ["O", 0.8382, 0.2059, 0.9051], ["O", 0.5987, 0.2767, 0.904], ["O", 0.3209, 0.6544, 0.6556], ["O", 0.5027, 0.5053, 0.9646], ["B", 0.1489, 0.5055, 0.7286], ["O", 0.9313, 0.7342, 0.7288], ["Tm", 0.0417, 0.6652, 0.6948], ["B", 0.2675, 0.7552, 0.8054], ["B", 0.4251, 0.2678, 0.7701], ["O", 0.8353, 0.6658, 0.9631], ["O", 0.5273, 0.3972, 0.784], ["B", 0.4626, 0.8042, 0.8765], ["Tm", 0.679, 0.9095, 0.7073], ["O", 0.1593, 0.4348, 0.8151], ["O", 0.153, 0.0537, 0.6943], ["O", 0.4739, 0.7195, 0.6993], ["O", 0.145, 0.8133, 0.6562], ["O", 0.4414, 0.9024, 0.8589], ["O", 0.5453, 0.8739, 0.7537], ["B", 0.7883, 0.2174, 0.8779], ["B", 0.8298, 0.6743, 0.9332], ["O", 0.4214, 0.7775, 0.9055], ["Tm", 0.6533, 0.152, 0.9366], ["B", 0.8943, 0.4166, 0.7488], ["O", 0.1615, 0.8658, 0.8875], ["O", 0.6464, 0.6052, 0.8462], ["O", 0.9596, 0.1459, 0.7765]]}, "definitions": "The barrier for holes is the channel's valence edge less the insulator's, and that for electrons is the insulator's conduction edge less the channel's. By our own rule, the glass's valence edge passes over one filled level for every 20 anions, which in oxides usually puts it 0.2 to 0.7 eV under the highest, and with nitrogen can put it further. Its conduction edge passes over up to as many empty levels that are spread over fewer than ten atoms.", "run_times": ["r²SCAN and HSE06 on the channel's crystal in our DFT code (8 atoms): 8 s on 16 vCPUs (Intel Xeon).", "melt, quench and vibrations of the glass with PET-MAD, 6 runs (120 atoms): 2,386 to 2,698 s each on 4 vCPUs (AMD EPYC).", "r²SCAN relaxation of the glass in our DFT code, 6 runs (120 atoms): 343 to 476 s each on 16 vCPUs (AMD EPYC, Intel Xeon).", "levels of the glass in our DFT code, once with HSE06 and twice with dielectric-dependent PBE0, 6 runs (120 atoms): 217 to 1,059 s each on 16 vCPUs (AMD EPYC, Intel Xeon).", "melt and quench of the insulator on the channel with PET-MAD, 10 runs (285 atoms): 696 to 2,071 s each on 16 vCPUs (AMD EPYC, Intel Xeon).", "r²SCAN relaxation of the stack in our DFT code, 10 runs (381 atoms): 210 to 502 s each on 16 vCPUs (AMD EPYC, Intel Xeon)."]}